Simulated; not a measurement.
{"material": "amorphous Hf₇₂Si₂₈ oxynitride with 11% N", "family": "amorphous high-κ oxides", "design": {"base": "Hf", "second": "Si", "second_percent": 28, "third": null, "third_percent": 0, "fourth": null, "fourth_percent": 0, "nitrogen": 11}, "nominal_atomic_percent": {"Hf": 24.86, "N": 7.2, "O": 58.27, "Si": 9.67}, "method": "One cell of this glass, which learned potentials quenched from the melt and DFT then relaxed. One cell's values scatter about the glass's. Springs kept the hot anions from pairing. So fast a quench leaves more disorder than a real glass has, and the composition may really crystallise or unmix. VASP then calculated the cells in r²SCAN+rVV10 at one k-point, without spin. A cell counts as relaxed if no force is over 0.15 eV/Å. A learned potential proposes how the ions follow a strain or a field, and directions in which it slides are pinned. That can leave one cell's modulus a fifth too high. The moduli are Voigt's averages, an upper bound. Neighbours are counted within 1.32 times the cation's usual distance to its three nearest anions, and their means are over the cations. The mean bond length averages each kind of bond's median. The formation energy is from the elements' crystals and molecules, whose runs had their own cutoff and k-meshes, with no correction. The electrons' responses are plain r²SCAN's. The spectrum is of independent electrons on a finer mesh, with the empty bands raised by HSE06's shift. Tauc's line is fitted where α is 30,000 to 200,000 per cm, and no gap is given where it ends well below the cells' lowest transitions. The index is at 633 nm, from ε∞ in a finite field, with that spectrum's dispersion.", "check_against_measurements": {"summary": "Against measurements on dense films and bulk glasses of oxides and oxynitrides, this method's mean error, and its root-mean-square error in a change, were: density 1% low and 5% (45 cases); Young's modulus 18% low and 21% (29 cases); index 1% high and 3% (34 cases); dielectric constant κ 3% low and 37% (76 cases); Tauc gap 13% low and 23% (31 cases, and 1 with no value). Over amorphous materials of all sorts, they were 1% high and 2% for 50 bond lengths, and 1% high and 13% for 53 coordination numbers. No formation energy or thermal conductivity was compared.", "properties": {"density": {"bar": "met", "least_change_taken_as_resolved": "12%"}, "Young's modulus": {"bar": "missed, with an error in a change of 21% (23% among films), against a bar of 11% and 64% for predicting no change", "least_change_taken_as_resolved": "26%"}, "refractive index": {"bar": "missed, with an error in a change of 4.1% among films, against a bar of 3.5% and 19% for predicting no change", "least_change_taken_as_resolved": "7%"}, "dielectric constant κ": {"bar": "missed, with an error in a change of 37% (45% among films), against a bar of 15% and 90% for predicting no change", "least_change_taken_as_resolved": "57%"}, "Tauc gap": {"bar": "missed, with an error in a change of 23%, against a bar of 9% and 39% for predicting no change", "least_change_taken_as_resolved": "26%"}, "mean bond length": {"bar": "missed, with an error in a change of 2.7% among films, against a bar of 2% and 22% for predicting no change", "least_change_taken_as_resolved": "4%"}, "mean coordination number": {"bar": "missed, with an error in a change of 13% (15% among films), against a bar of 10% and 69% for predicting no change", "least_change_taken_as_resolved": "17%"}}}, "atoms_in_the_cell": {"Hf": 25, "N": 8, "O": 58, "Si": 10}, "density_g_per_cm3": 7.706, "youngs_modulus_gpa": 152.316, "mean_coordination": 5.686, "mean_bond_length_angstrom": 2.035, "formation_energy_ev_per_atom": -3.219, "bulk_modulus_gpa": 124.295, "shear_modulus_gpa": 58.775, "failures": [], "structure_from_the_learned_potential": {"cubic_cell_side_angstrom": 10.764, "positions_angstrom": {"Hf": [[4.702, 1.625, 5.085], [7.022, 5.921, 8.781], [6.244, 6.532, 1.101], [7.514, 4.414, 4.099], [7.631, 0.258, 5.268], [6.161, 2.808, 10.042], [2.892, 9.68, 7.322], [8.896, 4.429, 1.246], [3.979, 1.385, 0.818], [1.926, 10.445, 4.564], [10.199, 0.628, 7.351], [3.777, 7.736, 9.85], [2.291, 7.006, 4.338], [6.121, 7.625, 4.427], [10.144, 1.754, 3.846], [1.965, 2.577, 6.588], [9.16, 1.402, 10.306], [0.969, 2.979, 9.837], [8.652, 3.395, 7.214], [9.132, 8.97, 10.358], [7.34, 1.383, 2.23], [6.166, 9.9, 10.734], [1.428, 10.611, 10.16], [6.704, 9.435, 7.621], [3.887, 9.301, 2.401]], "N": [[1.919, 8.754, 2.979], [1.971, 8.871, 5.795], [8.677, 2.91, 2.893], [5.38, 1.036, 10.107], [2.059, 4.412, 0.02], [6.821, 3.807, 8.304], [10.663, 5.813, 1.35], [0.297, 6.365, 4.291]], "O": [[5.441, 10.72, 1.742], [0.26, 1.376, 0.226], [7.677, 10.016, 9.259], [5.6, 2.676, 1.415], [4.783, 8.341, 0.783], [6.94, 3.409, 5.904], [2.341, 9.028, 9.189], [9.988, 8.184, 2.661], [0.351, 10.733, 3.126], [3.737, 0.108, 3.747], [2.28, 7.062, 0.27], [5.42, 3.65, 3.885], [6.799, 9.154, 5.422], [0.987, 4.086, 5.803], [1.442, 0.323, 8.027], [0.068, 6.324, 6.897], [2.87, 2.665, 4.683], [2.442, 3.539, 8.346], [6.301, 1.185, 3.966], [2.531, 5.143, 3.473], [9.889, 3.479, 10.449], [7.448, 8.191, 0.244], [6.688, 7.731, 2.64], [5.468, 6.534, 9.889], [0.507, 5.803, 9.449], [8.982, 5.219, 8.215], [0.096, 2.613, 7.834], [4.46, 2.976, 6.678], [8.624, 0.326, 3.501], [8.175, 0.073, 0.796], [5.993, 0.539, 6.485], [2.884, 10.399, 0.935], [3.022, 6.02, 5.938], [8.802, 5.735, 2.987], [8.628, 1.713, 8.398], [4.613, 5.433, 1.676], [9.056, 1.787, 5.758], [9.612, 7.668, 8.994], [7.111, 7.547, 7.702], [3.229, 5.939, 8.697], [0.858, 2.911, 3.099], [10.159, 10.495, 9.296], [5.288, 5.453, 7.205], [7.699, 5.497, 10.697], [6.811, 4.734, 2.154], [4.122, 7.895, 7.453], [5.155, 9.333, 9.06], [0.67, 1.086, 5.559], [6.779, 5.958, 5.052], [3.458, 3.061, 2.233], [7.792, 2.595, 0.448], [3.216, 0.623, 6.203], [4.559, 3.916, 9.945], [8.692, 10.151, 6.81], [0.196, 9.408, 0.704], [4.21, 7.873, 3.897], [9.261, 4.56, 5.52], [2.538, 1.614, 10.177]], "Si": [[5.758, 3.862, 6.975], [0.421, 9.251, 2.339], [10.21, 6.306, 8.375], [3.153, 4.478, 9.502], [1.171, 5.868, 0.228], [2.328, 3.56, 3.366], [10.211, 6.542, 2.844], [3.881, 6.323, 7.201], [10.724, 5.341, 5.577], [5.046, 3.999, 2.317]]}}, "structure_relaxed_by_dft": {"cubic_cell_side_angstrom": 10.761, "positions_angstrom": {"Hf": [[4.707, 1.657, 5.062], [7.016, 5.921, 8.779], [6.243, 6.542, 1.099], [7.513, 4.401, 4.105], [7.62, 0.267, 5.258], [6.173, 2.818, 10.054], [2.947, 9.723, 7.327], [8.877, 4.403, 1.256], [3.973, 1.401, 0.843], [1.939, 10.466, 4.561], [10.201, 0.616, 7.35], [3.773, 7.745, 9.834], [2.291, 7.006, 4.339], [6.115, 7.619, 4.437], [10.134, 1.76, 3.856], [1.96, 2.541, 6.602], [9.151, 1.376, 10.296], [0.94, 3.008, 9.828], [8.651, 3.379, 7.214], [9.151, 8.958, 10.371], [7.324, 1.34, 2.214], [6.174, 9.886, 10.721], [1.451, 10.63, 10.166], [6.728, 9.442, 7.609], [3.909, 9.301, 2.404]], "N": [[1.93, 8.759, 2.987], [2.012, 8.905, 5.807], [8.662, 2.9, 2.897], [5.394, 1.04, 10.119], [2.079, 4.405, 0.044], [6.821, 3.804, 8.298], [10.652, 5.803, 1.342], [0.284, 6.365, 4.288]], "O": [[5.473, 10.718, 1.743], [0.251, 1.386, 0.21], [7.699, 9.996, 9.268], [5.597, 2.694, 1.414], [4.784, 8.35, 0.768], [6.928, 3.389, 5.898], [2.361, 9.07, 9.175], [9.99, 8.178, 2.637], [0.349, 10.739, 3.123], [3.754, 0.134, 3.721], [2.254, 7.075, 0.234], [5.4, 3.642, 3.894], [6.796, 9.155, 5.423], [0.977, 4.059, 5.797], [1.486, 0.412, 8.02], [0.078, 6.304, 6.896], [2.853, 2.658, 4.682], [2.421, 3.541, 8.349], [6.305, 1.198, 3.959], [2.528, 5.148, 3.477], [9.86, 3.471, 10.445], [7.458, 8.157, 0.228], [6.655, 7.768, 2.64], [5.466, 6.549, 9.884], [0.496, 5.703, 9.442], [8.966, 5.209, 8.206], [0.061, 2.611, 7.825], [4.446, 2.983, 6.681], [8.62, 0.33, 3.494], [8.19, 0.032, 0.794], [5.971, 0.54, 6.473], [2.902, 10.394, 0.936], [3.002, 6.021, 5.947], [8.784, 5.728, 2.972], [8.609, 1.696, 8.394], [4.6, 5.447, 1.667], [9.044, 1.783, 5.761], [9.649, 7.642, 9.017], [7.111, 7.548, 7.698], [3.229, 5.935, 8.702], [0.85, 2.913, 3.094], [10.183, 10.482, 9.285], [5.287, 5.456, 7.206], [7.665, 5.457, 10.699], [6.786, 4.736, 2.173], [4.12, 7.89, 7.46], [5.162, 9.351, 9.033], [0.658, 1.08, 5.559], [6.768, 5.947, 5.049], [3.455, 3.058, 2.238], [7.799, 2.562, 0.474], [3.202, 0.646, 6.166], [4.568, 3.914, 9.917], [8.68, 10.157, 6.814], [0.219, 9.43, 0.708], [4.202, 7.87, 3.901], [9.251, 4.549, 5.518], [2.533, 1.646, 10.216]], "Si": [[5.754, 3.859, 6.976], [0.43, 9.256, 2.342], [10.212, 6.274, 8.374], [3.149, 4.469, 9.505], [1.174, 5.851, 0.228], [2.32, 3.561, 3.371], [10.201, 6.534, 2.833], [3.874, 6.317, 7.207], [10.724, 5.323, 5.571], [5.048, 4.015, 2.32]]}}, "run_times": ["melt and quench on the learned potential PET-MAD-S 1.6 (with VASP's single points, to correct its pressure), 6 runs (96 to 104 atoms): 7,064 to 12,936 s each on 4 vCPUs (AMD EPYC).", "r²SCAN+rVV10 relaxation in VASP, 6 runs (96 to 104 atoms): 384 to 707 s each on 16 vCPUs (AMD EPYC, Intel Xeon).", "r²SCAN response to a field in VASP, 4 runs (96 to 104 atoms): 875 to 1,916 s each on 16 vCPUs (AMD EPYC, Intel Xeon).", "r²SCAN+rVV10 force constants in VASP, 4 runs (96 to 104 atoms): 448 to 740 s each on 16 vCPUs (AMD EPYC).", "r²SCAN+rVV10 elastic constants in VASP, 6 runs (96 to 104 atoms): 861 to 1,071 s each on 16 vCPUs (AMD EPYC, Intel Xeon).", "HSE06 levels in VASP, 4 runs (96 to 104 atoms): 125 to 291 s each on 16 vCPUs (AMD EPYC, Intel Xeon).", "r²SCAN optical spectrum in VASP, 4 runs (96 to 104 atoms): 580 to 1,079 s each on 16 vCPUs (AMD EPYC, Intel Xeon)."]}